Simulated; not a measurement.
{"fragment": "AlI2", "formula": "AlI2", "face": "NiAl(100)", "about": "Part of a network of reactions for the thermal atomic layer deposition of NiAl on itself. The slab was cut from the crystal at rev-vdW-DF2's lattice (a = 2.881 Å), and is 8.6 Å thick, with its lowest 57% of atoms held and Al outermost. In rev-vdW-DF2 its surface energy is 26% above that of the lowest face that was tried, (110), at chemical potentials midway between those of the film's equilibria with its two neighbouring solids. In rev-vdW-DF2's tests of this slab with Cl, CO and an adatom, a finer k-mesh than the energies' moved an energy of adsorption by up to 0.02 eV (1.4%), a wider cell (where the site was the same) by 0.007 eV (0.4%), and more held layers by 0.03 eV (1.9%), where the percentages are of those energies' mean size.", "method": "Plane-wave PAW DFT. rev-vdW-DF2 made the structures and vibrations, from starts that learned potentials proposed, and r²SCAN+rVV10, optB88-vdW and RPBE are single points on those structures. optB88-vdW is close kin to rev-vdW-DF2, so their agreement shows little, and RPBE has no dispersion, so it binds large fragments too weakly. A star marks what is adsorbed. Each fragment is alone in its cell on a clean face, where a film that grows is crowded and rough. Energies are electronic, with no zero-point energy unless they say so. The slab is Al48Ni36, with its lowest 48 atoms held, in a cell of 1.00 nm² by 25 Å, with a dipole correction. Its k-mesh is 2×2 shifted for structures and 3×3 shifted for energies, which are extrapolated from a Gaussian smearing of 0.2 eV. Each energy had a search for lower electronic states. rev-vdW-DF2's also tested for a magnet, and the other methods have spin only where it found one. Free molecules and solids were relaxed in rev-vdW-DF2 too, in cells and meshes of their own, and each method has one cutoff for them and the slab. Atoms count as bonded within 1.22 times the sum of their covalent radii plus 0.1 Å, and hollows of different stacking aren't told apart. Wavenumbers are with the slab held still, so by the reduced mass the stretch of a bond to one of its atoms is too low, by up to about half where that atom is much the lighter.", "search": "The learned potential PET-MAD relaxed 112 starts, which were made by docking it at random sites. It then tried 64 changes to the lowest. Another learned potential relaxed 144 more starts. DFT relaxed 5 of the proposed structures.", "known_errors": ["Against 9 binding energies of H, O and small molecules on Ru, Rh and Ir, derived from measurements, the mean absolute error was 0.33 eV (29% of the mean size) in rev-vdW-DF2, 0.49 (43%) in r²SCAN+rVV10, 0.33 (29%) in optB88-vdW and 0.29 (25%) in RPBE. In rev-vdW-DF2, all of them were too strong. RPBE's error is mostly that of NH₃ and two alkanes, which it binds too weakly or not at all. In rev-vdW-DF2, 7 differences between them of over 0.2 eV (0.61 on average) were 25% off, and 100% had the right sign. So rev-vdW-DF2 missed our pass mark (0.2 eV and 25%, with differences under 50% off and 85% right in sign). Trends between faces are barely tested. No measured case had a halogen, a precursor or a large ligand, or was on Mo or a compound.", "In all 26 whole reactions that were checked against tabulated enthalpies (of metal halides, carbonyls and RuO₄), all four methods put the way from the gaseous precursor to the film too far uphill, by a mean 1.6 to 1.9 eV a molecule (47% to 57% of the mean size). Their spread doesn't show this error, and how it's shared among the steps is unknown.", "A random 75 early fragments were searched again, about three times as hard and from another seed. In rev-vdW-DF2 that found a state over 0.1 eV lower (3% of a mean formation energy) in 6 of them, by at most 0.8 eV. The larger ones among them had had about 50 to 65 starts on PET-MAD, where later ones have 112."], "first_starts_that_became_something_else_on_PET-MAD": {"AlI* + I*": 50, "Al* + 2 I*": 4}, "formation_energy_eV": {"reaction": "Al(solid) + 2 HI(g) → AlI2* + H2(g)", "rev-vdW-DF2": -3.94, "r²SCAN+rVV10": -3.98, "optB88-vdW": -4.15, "RPBE": -3.06, "range": "1.09 eV, 29% of their mean size (0.21 eV without RPBE)", "signs": "agree"}, "in_rev-vdW-DF2": {"bonded": "Al to 2 Al; I to 1 Al (×2)", "bonds_to_the_slab_Å": {"Al1–Al(s)": [2.52, 2.6], "I2–Al(s)": [2.7], "I3–Al(s)": [2.69]}, "own_bonds_Å": {"Al1–I2": 3.04, "Al1–I3": 3.07}, "bader_charge_e": "not given, as its basins were doubtful", "work_function_eV": {"clean": 4.22, "with_it": 4.37}, "largest_move_of_a_slab_atom_Å": 0.13, "poses_and_their_eV_above_it_on_the_structures_mesh": [["Al to 2 Al; I to 1 Al (×2)", 0.0], ["Al to 2 Al; I to 1 Al", 0.12], ["Al to 4 Al; I to 1 Al", 0.19]], "structure_Å": "Al1 0.00 0.00 2.05; I2 2.85 -0.83 2.73; I3 -1.90 2.32 2.72; Al(s) 0.75 1.16 -0.06; Al(s) -0.95 -1.39 0.06; Al(s) 3.05 -0.53 0.05; Al(s) -1.69 2.63 0.05"}, "doubts": ["Some of these results are doubtful; see the notes after them."], "notes_on_the_results": {"doubts": ["In DFT 2 of its 5 starts didn't stay whole, and the lowest of those became AlI* + I*, so this minimum may be a high and short-lived one, whose energy is no guide to how strongly the face binds it."]}, "run_times": ["a search for a fragment's poses with the learned potential PET-MAD (87 atoms): 343 s on 16 vCPUs (AMD EPYC).", "relaxations with a learned potential, and not DFT (87 atoms): 26 s on one shared H100.", "rev-vdW-DF2 relaxation of a slab, 6 runs (84 to 87 atoms): 44 to 237 s each on 16 vCPUs (AMD EPYC, Intel Xeon).", "rev-vdW-DF2 single point on a slab, with a search for lower electronic states, 3 runs (84 to 87 atoms): 25 to 516 s each on 16 vCPUs (AMD EPYC, Intel Xeon).", "r²SCAN+rVV10 single point on a slab, with a search for lower electronic states, 2 runs (84 to 87 atoms): 124 to 214 s each on 16 vCPUs (AMD EPYC, Intel Xeon).", "optB88-vdW single point on a slab, with a search for lower electronic states, 2 runs (84 to 87 atoms): 37 to 40 s each on 16 vCPUs (AMD EPYC).", "RPBE single point on a slab, with a search for lower electronic states, 2 runs (84 to 87 atoms): 27 to 58 s each on 16 vCPUs (AMD EPYC, Intel Xeon).", "rev-vdW-DF2 force constants of an adsorbate by finite differences in the DFT code (87 atoms): 205 s on 16 vCPUs (AMD EPYC)."]}